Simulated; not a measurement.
{"formula": "Ir2FeSi", "space_group": "Cmcm", "property": "band gap", "method": {"name": "HSE06, without phonons or spin–orbit coupling", "program": "dft", "known_error": "In our tests HSE06 closed several narrow gaps, of up to 0.3 eV, and an optical one of 0.75 eV. A zero can also be false where the real crystal has a lower symmetry."}, "notes": ["The remaining notes are on the crystal's structure and ground state.", "r²SCAN puts the magnetic metals Cr, Fe and Co too low in energy beside many of their compounds, so one that has been made can seem unstable, most of all where that element is among its competing phases.", "r²SCAN can give a metal moments that are too large, or that the real one lacks, and can choose the wrong order."], "caution": "The crystal's structure or ground state is in some doubt; see the notes after the results.", "structure": {"cell": {"a": 2.862, "b": 10.69, "c": 7.061}, "sites": [["Ir", "8f", 0, 0.1291, 0.0349], ["Fe", "4c", 0, 0.4747, 0.25], ["Si", "4c", 0, 0.7486, 0.25]], "relaxed_in": "r²SCAN", "starting_structure": "a calculated one from the Alexandria database"}, "values": {"band_gap_eV": 0.0}, "ground_state": {"method": "r²SCAN", "program": "dft", "energy_above_hull_meV_per_atom": 95, "band_gap_eV": 0.0, "band_gap_with_spin_orbit_eV": 0.0, "magnetic_order": "ferromagnetic", "kind_of_order_is_decided_in_this_method": false}, "notes_on_the_results": {"notes": ["Neither spin has a gap at the Fermi level in HSE06.", "The remaining notes are on the crystal's structure and ground state.", "The magnetic order is undecided, since the lowest states are too close to rank with confidence."]}, "run_times": {"this_property": ["HSE06 single point with band energies (8 atoms, 144 k-points, bands at 9 k-points, spin-polarised): 59 s on 16 vCPUs (Intel Xeon).", "HSE06 single point (8 atoms, 144 k-points, spin-polarised): 41 s on 16 vCPUs (Intel Xeon).", "Together these used 27 vCPU-minutes."]}}